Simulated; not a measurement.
{"material": "CuAu(101) on ZrSiO₄(101) (zircon structure)", "family": "metal films on oxides and halides", "design": {"metal": "CuAu(101)", "substrate": "ZrSiO4(101)"}, "interface": "CuAu(101) on ZrSiO₄(101) (zircon structure)", "metal_structure": "L1₀", "model": "A clean film on a clean face, at 0 K. It is strained to a common cell with at least six of its atoms to a layer, and never to a smaller one or a multiple of that, even where the two lattices match, so it usually meets the face at many different sites. The work of adhesion is the work to part them, or twice the metal's surface energy if that is less. The contact angle follows from it by the Young–Dupré equation.", "method": "r²SCAN+rVV10 with PAW at 450 eV, in the DFT code. The learned potential PET-MAD searched for the face's reconstruction and the film's placing, and DFT relaxed the lowest that it found, with the ceramic's lower half held and the film's outer layers rigid. There is no dipole correction. Each material's crystal and surface energy, and an insulator's band edges, were calculated once beforehand, and aren't among this design's timed runs.", "check_against_measurements": {"summary": "The work of adhesion was compared with published wetting, mostly read at second hand (Harding 1970, Ogino 1973, Li 1992, Gladkikh 2015, and others). Nearly all is of liquid drops, whose works were divided by 0.78, the median ratio of the liquids' measured tensions to the calculated surface energies. On 46 pairs, changes were 0.73 J/m² off, against 0.84 for predicting none, but changes of substrate alone were no better than predicting none, and Fe, Co and Ni on silica came out about 1 J/m² too low. So the least change is supported only for a change of metal. A single contact angle, fitted to all pairs, does better, at 0.60. Pairs that reacted in the laboratory were left out, though some are allowed here, such as Ti on MgO. The angle was not scored, and the height and the barrier are unchecked. Three pairs that were found later, on Y₂O₃ and BaTiO₃, were missed by 0.4 to 0.6 J/m², and leave those figures nearly as they are. Only 16 of the listed crystals were compared, so the rest are unchecked, as are films of Sb, Bi and compounds.", "properties": {"work of adhesion": {"bar": "missed, with an error in a change of 0.73 J/m² where at most 0.45 was allowed, and 73% of signs right where 80% were needed", "least_change_taken_as_resolved": "0.8 J/m²"}}, "failed": {"a work of adhesion's change between two substrates": "an error in a change of 0.68 J/m², against a bar of 0.45 and 0.60 for predicting no change"}}, "warnings": ["The film is perfectly ordered, and none of its elements is let gather at a face. Its contact angle is only formal."], "work_of_adhesion_J_per_m2": 0.94, "work_to_part_J_per_m2": 0.94, "work_to_part_before_sides_relax_J_per_m2": 1.32, "work_to_part_by_PET_MAD_J_per_m2": 0.66, "given_back_as_sides_relax_J_per_m2": {"film": 0.22, "ceramic": 0.15}, "contact_angle_degrees": 109, "metal_surface_energy_J_per_m2": 1.41, "ceramic_surface_energy_mean_of_both_faces_J_per_m2": 1.92, "first_layer_above_highest_ceramic_atom_angstrom": 2.28, "first_layer_to_nearest_ceramic_atom": {"Au–Zr": {"least_angstrom": 2.83, "mean_angstrom": 3.27, "film_atoms": 7, "film_atoms_near_the_least": 2, "near_means_within_angstrom": 0.35}, "Au–O": {"least_angstrom": 2.66, "mean_angstrom": 3.07, "film_atoms": 7, "film_atoms_near_the_least": 3, "near_means_within_angstrom": 0.35}, "Au–Si": {"least_angstrom": 3.55, "mean_angstrom": 3.92, "film_atoms": 7, "film_atoms_near_the_least": 3, "near_means_within_angstrom": 0.35}, "Cu–Zr": {"least_angstrom": 2.74, "mean_angstrom": 3.15, "film_atoms": 7, "film_atoms_near_the_least": 2, "near_means_within_angstrom": 0.35}, "Cu–O": {"least_angstrom": 2.09, "mean_angstrom": 2.61, "film_atoms": 7, "film_atoms_near_the_least": 4, "near_means_within_angstrom": 0.35}, "Cu–Si": {"least_angstrom": 2.99, "mean_angstrom": 3.75, "film_atoms": 7, "film_atoms_near_the_least": 2, "near_means_within_angstrom": 0.35}}, "in_the_top_angstrom_of_a_cell_of_the_bare_face": "4 O, 1 Zr and 1 Si", "area_angstrom2": 88.3, "film_principal_strains": [0.0393, -0.0592], "angle_as_laid_between_film_shortest_in_plane_bond_and_face_shortest_repeat_degrees": 0.0, "k_mesh": [5, 2, 1], "electron_barrier_with_HSE06_edges_eV": 3.35, "ceramic_HSE06_gap_on_its_mesh_eV": 6.51, "barrier_range_over_the_middle_atoms_eV": 0.89, "barrier_definition": "The bulk's HSE06 conduction edge, lined up on the electrostatic potential at the slab's middle atoms, less the slab's r²SCAN+rVV10 Fermi level. The range is the span of those atoms' line-ups. That span is between single sites of a thin, relaxed slab, and isn't the mean's error. In 173 test designs the innermost atoms alone moved the mean by at most about 0.25 eV.", "bulk_HSE06_and_r2SCAN_edges_seconds_on_16_CPUs": 24, "crystals": ["CuAu is indexed in P4/mmm, with a = 2.845 Å, c = 3.533 Å, as DFT relaxed it. It started from the Crystallography Open Database's entry 9004223, which PET-MAD relaxed first."], "structure_relaxed_by_PET_MAD": {"cell_angstrom": [[5.548, 0.0, 0.0], [0.709, 15.924, 0.0], [0.0, 0.0, 27.512]], "elements": ["Zr", "Zr", "Zr", "O", "O", "O", "O", "O", "O", "O", "O", "O", "O", "O", "O", "Si", "Si", "Si", "Si", "Si", "Si", "O", "O", "O", "O", "O", "O", "O", "O", "O", "O", "O", "O", "Zr", "Zr", "Zr", "Zr", "Zr", "Zr", "O", "O", "O", "O", "O", "O", "O", "O", "O", "O", "O", "O", "Si", "Si", "Si", "Si", "Si", "Si", "O", "O", "O", "O", "O", "O", "O", "O", "O", "O", "O", "O", "Zr", "Zr", "Zr", "Cu", "Cu", "Cu", "Cu", "Cu", "Cu", "Cu", "Au", "Au", "Au", "Au", "Au", "Au", "Au", "Cu", "Cu", "Cu", "Cu", "Cu", "Cu", "Cu", "Au", "Au", "Au", "Au", "Au", "Au", "Au", "Cu", "Cu", "Cu", "Cu", "Cu", "Cu", "Cu", "Au", "Au", "Au", "Au", "Au", "Au", "Au", "Cu", "Cu", "Cu", "Cu", "Cu", "Cu", "Cu", "Au", "Au", "Au", "Au", "Au", "Au", "Au"], "positions_angstrom": [[0.808, 1.458, 5.588], [4.743, 6.766, 5.588], [3.13, 12.074, 5.588], [1.8, 3.21, 5.5], [5.735, 8.518, 5.5], [4.122, 13.826, 5.5], [3.356, 5.307, 5.5], [1.743, 10.615, 5.5], [5.678, 15.923, 5.5], [4.733, 2.661, 5.89], [3.12, 7.969, 5.89], [1.507, 13.277, 5.89], [2.374, 0.297, 6.271], [0.762, 5.605, 6.271], [4.696, 10.913, 6.271], [2.102, 4.612, 6.243], [0.489, 9.92, 6.243], [4.424, 15.228, 6.243], [4.793, 2.616, 7.475], [3.18, 7.924, 7.475], [1.567, 13.232, 7.475], [0.576, 1.629, 7.636], [4.51, 6.937, 7.636], [2.898, 12.245, 7.636], [2.226, 4.519, 7.909], [0.613, 9.827, 7.909], [4.548, 15.135, 7.909], [3.516, 2.037, 8.271], [1.903, 7.345, 8.271], [5.838, 12.653, 8.271], [4.976, 4.005, 8.271], [3.363, 9.313, 8.271], [1.75, 14.621, 8.271], [2.096, 0.502, 8.592], [0.483, 5.81, 8.592], [4.418, 11.118, 8.592], [3.188, 3.804, 9.652], [1.582, 9.108, 9.663], [5.524, 14.411, 9.649], [0.328, 0.292, 10.081], [4.234, 5.588, 10.02], [2.669, 10.899, 10.022], [1.825, 2.227, 10.068], [5.712, 7.559, 10.024], [4.124, 12.874, 10.011], [1.403, 5.034, 10.356], [5.451, 10.455, 10.361], [3.77, 15.613, 10.338], [4.761, 2.707, 10.688], [3.09, 7.982, 10.641], [1.498, 13.286, 10.674], [0.515, 1.7, 10.868], [4.4, 7.002, 10.797], [2.826, 12.31, 10.792], [1.517, 4.997, 12.008], [5.549, 10.286, 12.002], [3.958, 15.574, 11.972], [2.854, 4.024, 12.006], [1.305, 9.291, 11.985], [5.28, 14.598, 11.999], [0.584, 1.684, 12.487], [4.451, 6.931, 12.397], [2.922, 12.294, 12.386], [0.275, 4.341, 12.836], [4.229, 9.653, 12.647], [2.743, 14.962, 12.866], [3.471, 1.108, 12.587], [1.786, 6.425, 12.682], [5.878, 11.608, 12.915], [4.359, 2.897, 12.759], [2.854, 8.165, 12.775], [1.279, 13.458, 12.786], [5.405, 4.089, 15.139], [7.402, 17.62, 14.482], [9.383, 6.373, 15.266], [6.236, 10.978, 14.966], [7.847, 8.636, 15.417], [4.75, 13.162, 15.248], [8.807, 15.367, 14.854], [6.62, 6.379, 15.249], [8.12, 4.049, 15.261], [5.055, 8.643, 15.26], [7.556, 13.15, 15.509], [9.018, 10.89, 15.254], [6.02, 15.379, 15.27], [4.629, 17.669, 15.373], [7.074, 5.081, 17.514], [9.29, 18.752, 17.605], [5.592, 7.346, 17.5], [8.253, 11.874, 17.627], [9.643, 9.647, 17.531], [6.708, 14.299, 17.656], [5.27, 16.472, 17.622], [4.32, 5.061, 17.497], [6.532, 18.718, 17.426], [8.35, 7.337, 17.593], [5.412, 11.943, 17.479], [6.82, 9.662, 17.522], [9.433, 14.232, 17.507], [8.03, 16.518, 17.114], [4.612, 3.671, 19.796], [6.805, 17.32, 19.796], [8.676, 5.946, 19.796], [5.708, 10.496, 19.796], [7.192, 8.221, 19.796], [9.772, 12.77, 19.796], [8.289, 15.045, 19.796], [5.902, 5.946, 19.796], [7.386, 3.671, 19.796], [4.418, 8.221, 19.796], [6.998, 12.77, 19.796], [8.482, 10.496, 19.796], [5.515, 15.045, 19.796], [9.579, 17.32, 19.796], [6.211, 4.566, 22.012], [8.404, 18.215, 22.012], [4.727, 6.841, 22.012], [7.307, 11.39, 22.012], [8.791, 9.116, 22.012], [5.824, 13.665, 22.012], [9.888, 15.94, 22.012], [8.985, 4.566, 22.012], [5.63, 18.215, 22.012], [7.501, 6.841, 22.012], [4.534, 11.39, 22.012], [6.017, 9.116, 22.012], [8.597, 13.665, 22.012], [7.114, 15.94, 22.012]]}, "structure_relaxed_by_DFT": {"cell_angstrom": [[5.548, 0.0, 0.0], [0.709, 15.924, 0.0], [0.0, 0.0, 27.512]], "elements": ["Zr", "Zr", "Zr", "O", "O", "O", "O", "O", "O", "O", "O", "O", "O", "O", "O", "Si", "Si", "Si", "Si", "Si", "Si", "O", "O", "O", "O", "O", "O", "O", "O", "O", "O", "O", "O", "Zr", "Zr", "Zr", "Zr", "Zr", "Zr", "O", "O", "O", "O", "O", "O", "O", "O", "O", "O", "O", "O", "Si", "Si", "Si", "Si", "Si", "Si", "O", "O", "O", "O", "O", "O", "O", "O", "O", "O", "O", "O", "Zr", "Zr", "Zr", "Cu", "Cu", "Cu", "Cu", "Cu", "Cu", "Cu", "Au", "Au", "Au", "Au", "Au", "Au", "Au", "Cu", "Cu", "Cu", "Cu", "Cu", "Cu", "Cu", "Au", "Au", "Au", "Au", "Au", "Au", "Au", "Cu", "Cu", "Cu", "Cu", "Cu", "Cu", "Cu", "Au", "Au", "Au", "Au", "Au", "Au", "Au", "Cu", "Cu", "Cu", "Cu", "Cu", "Cu", "Cu", "Au", "Au", "Au", "Au", "Au", "Au", "Au"], "positions_angstrom": [[0.808, 1.458, 5.588], [4.743, 6.766, 5.588], [3.13, 12.074, 5.588], [1.8, 3.21, 5.5], [5.735, 8.518, 5.5], [4.122, 13.826, 5.5], [3.356, 5.307, 5.5], [1.743, 10.615, 5.5], [5.678, 15.923, 5.5], [4.733, 2.661, 5.89], [3.12, 7.969, 5.89], [1.507, 13.277, 5.89], [2.374, 0.297, 6.271], [0.762, 5.605, 6.271], [4.696, 10.913, 6.271], [2.102, 4.612, 6.243], [0.489, 9.92, 6.243], [4.424, 15.228, 6.243], [4.793, 2.616, 7.475], [3.18, 7.924, 7.475], [1.567, 13.232, 7.475], [0.576, 1.629, 7.636], [4.51, 6.937, 7.636], [2.898, 12.245, 7.636], [2.226, 4.519, 7.909], [0.613, 9.827, 7.909], [4.548, 15.135, 7.909], [3.516, 2.037, 8.271], [1.903, 7.345, 8.271], [5.838, 12.653, 8.271], [4.976, 4.005, 8.271], [3.363, 9.313, 8.271], [1.75, 14.621, 8.271], [2.096, 0.502, 8.592], [0.483, 5.81, 8.592], [4.418, 11.118, 8.592], [3.192, 3.8, 9.656], [1.583, 9.104, 9.662], [5.53, 14.408, 9.652], [0.334, 0.292, 10.074], [4.238, 5.589, 10.005], [2.675, 10.897, 10.008], [1.827, 2.22, 10.057], [5.707, 7.558, 10.012], [4.124, 12.868, 9.991], [1.404, 5.04, 10.342], [5.455, 10.461, 10.344], [3.767, 15.597, 10.324], [4.767, 2.706, 10.671], [3.086, 7.974, 10.626], [1.502, 13.279, 10.662], [0.518, 1.7, 10.868], [4.397, 6.999, 10.789], [2.829, 12.307, 10.777], [1.515, 4.996, 11.999], [5.553, 10.286, 11.987], [3.972, 15.564, 11.959], [2.856, 4.023, 11.973], [1.311, 9.288, 11.953], [5.296, 14.588, 11.969], [0.59, 1.685, 12.488], [4.442, 6.923, 12.39], [2.936, 12.291, 12.371], [0.266, 4.33, 12.806], [4.23, 9.645, 12.613], [2.767, 14.955, 12.869], [3.478, 1.112, 12.539], [1.782, 6.425, 12.673], [5.889, 11.608, 12.892], [4.353, 2.892, 12.748], [2.857, 8.165, 12.766], [1.304, 13.45, 12.78], [5.406, 4.106, 15.122], [7.402, 17.645, 14.517], [9.409, 6.354, 15.233], [6.25, 10.952, 14.957], [7.848, 8.654, 15.404], [4.74, 13.156, 15.211], [8.821, 15.351, 14.855], [6.647, 6.383, 15.241], [8.11, 4.032, 15.261], [5.061, 8.637, 15.257], [7.536, 13.136, 15.512], [9.026, 10.888, 15.257], [6.024, 15.376, 15.278], [4.648, 17.668, 15.365], [7.103, 5.101, 17.5], [9.333, 18.769, 17.6], [5.629, 7.362, 17.496], [8.318, 11.907, 17.616], [9.681, 9.668, 17.525], [6.768, 14.338, 17.652], [5.322, 16.506, 17.612], [4.337, 5.085, 17.472], [6.565, 18.752, 17.396], [8.376, 7.357, 17.55], [5.452, 11.977, 17.451], [6.842, 9.683, 17.499], [9.468, 14.267, 17.453], [8.061, 16.552, 17.104], [4.584, 3.661, 19.734], [6.777, 17.31, 19.734], [8.648, 5.936, 19.734], [5.681, 10.486, 19.734], [7.164, 8.211, 19.734], [9.745, 12.76, 19.734], [8.261, 15.035, 19.734], [5.874, 5.936, 19.734], [7.358, 3.661, 19.734], [4.391, 8.211, 19.734], [6.971, 12.76, 19.734], [8.455, 10.486, 19.734], [5.487, 15.035, 19.734], [9.551, 17.31, 19.734], [6.183, 4.556, 21.95], [8.376, 18.205, 21.95], [4.7, 6.831, 21.95], [7.28, 11.381, 21.95], [8.763, 9.106, 21.95], [5.796, 13.655, 21.95], [9.86, 15.93, 21.95], [8.957, 4.556, 21.95], [5.602, 18.205, 21.95], [7.473, 6.831, 21.95], [4.506, 11.381, 21.95], [5.99, 9.106, 21.95], [8.57, 13.656, 21.95], [7.086, 15.93, 21.95]]}, "run_times": ["search of a film's placings with PET-MAD (128 atoms): 150 s on 16 vCPUs (AMD EPYC).", "r²SCAN+rVV10 relaxation of a slab, 5 runs (56 to 128 atoms): 98 to 637 s each on 16 vCPUs (AMD EPYC, Intel Xeon).", "r²SCAN+rVV10 levels of a slab (128 atoms): 140 s on 16 vCPUs (AMD EPYC)."]}